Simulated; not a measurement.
{"formula": "TeSe2", "space_group": "R-3m", "property": "surface energy and band edges", "of": {"face": "(1 0 -1 7)", "termination": "Se, with Te at 0.60 Å beneath it as cut"}, "method": {"name": "r²SCAN+rVV10 on a slab, with HSE06 for the band edges that are marked so", "program": "dft", "known_error": "In our tests on ten faces, ionisation energies were on average 0.4 eV off in HSE06 and 0.8 in r²SCAN, and up to 1.1 and 1.7 too low (MgO), and seven faces' affinities 0.3 and 0.4 eV off on average, and up to 0.9 and 1.2; the surface energy is untested."}, "notes": ["Layers, chains or molecules can stay where the learned potential left them, with forces under the limit, so the outer atoms' moves are unsure.", "The cut breaks 5.0 Te–Se (2.82 Å) bonds per nm², for the two new faces together.", "The slab is bare and stoichiometric. A learned potential (PET-OMat) chose its cut and starting positions, from which r²SCAN+rVV10 relaxed it, with its middle held. A reconstruction may have been missed.", "The remaining notes are on the crystal's structure and ground state.", "The ground state's two gaps alone don't show whether spin–orbit coupling has inverted the bands.", "With spin–orbit coupling a gap in r²SCAN+rVV10 is usually too narrow, unless the bands are inverted, so it needn't be nearer the real one than the gap without."], "caution": "Some of these results are doubtful; see the notes after them.", "values": {"surface_energy_J_per_m2": 0.33, "ionisation_energy_eV": 5.26, "electron_affinity_eV": 5.04, "ionisation_energy_hse06_eV": 5.36, "electron_affinity_hse06_eV": 4.96, "gap_at_face_eV": 0.22, "tensile_surface_stress_averaged_over_directions_N_per_m": 0.2, "outer_atoms_move_out_from_slab_middle_A": {"Se": -0.07}}, "structure": {"cell": {"a": 3.937, "c": 18.792}, "sites": [["Te", "3a", 0, 0, 0], ["Se", "6c", 0, 0, 0.2448]], "relaxed_in": "r²SCAN+rVV10", "starting_structure": "a calculated one from the Alexandria database", "slab": {"atoms": 33, "thickness_A": 23.2, "surface_cell": {"a": 3.94, "b": 10.32, "gamma": 101.0}}}, "ground_state": {"method": "r²SCAN+rVV10", "program": "dft", "energy_above_hull_meV_per_atom": 19, "magnetic_order": "none"}, "notes_on_the_results": {"notes": ["The values leave out spin–orbit coupling, which takes the crystal's gap from 0.22 to 0.10 eV, and can move both band edges. If it inverts the bands, the real face may have states that cross the gap.", "The remaining notes are on the crystal's structure and ground state.", "The crystal lies 19 meV per atom above another structure of this formula, one from the Materials Project in space group C2, whose strongest bonds, judged by their lengths, form chains.", "In r²SCAN+rVV10, a gap as narrow as this crystal's is often half the real one, or less."]}, "run_times": {"this_property": ["The learned potential PET-OMat, first guess at the structure, which DFT may not use (3 atoms): 9 s on 4 vCPUs (AMD EPYC).", "The learned potential PET-OMat, screening and relaxations of candidate slabs, 3 runs (at most 128 atoms): from 35 s (1 face) to 99 s (12 faces) on 16 vCPUs (AMD EPYC), summing to 2.9 min.", "r²SCAN+rVV10 relaxation in a fixed cell, 2 runs (36 k-points, cell with vacuum): 9 s (6 atoms, 4 steps) and 10 s (9 atoms, 2 steps) on 4 vCPUs (AMD EPYC).", "r²SCAN+rVV10 relaxation in a fixed cell, 4 runs (cell with vacuum): from 33 s (30 atoms, 12 k-points, 6 steps) to 54 s (42 atoms, 12 k-points, 6 steps) on 16 vCPUs (AMD EPYC), summing to 2.7 min.", "r²SCAN+rVV10 single point, 7 runs: from 6 s (6 atoms, 25 k-points, cell with vacuum) to 32 s (24 atoms, 10 k-points, cell with vacuum) on 4 vCPUs (AMD EPYC), summing to 94 s.", "r²SCAN+rVV10 single point, 5 runs (cell with vacuum): from 14 s (30 atoms, 10 k-points) to 33 s (42 atoms, 24 k-points) on 16 vCPUs, summing to 1.8 min.", "r²SCAN+rVV10 single point with band energies, 3 runs: from 5 s (3 atoms, 196 k-points, bands at 1 k-point) to 16 s (9 atoms, 64 k-points, bands at 16 k-points, cell with vacuum) on 4 vCPUs (AMD EPYC), summing to 26 s.", "r²SCAN+rVV10 single point with band energies, 2 runs (24 k-points, cell with vacuum): 48 s (33 atoms, bands at 24 k-points) and 59 s (42 atoms, bands at 21 k-points) on 16 vCPUs (AMD EPYC).", "HSE06 single point with band energies, 2 runs (3 atoms, 196 k-points, bands at 3 k-points): 10 to 12 s each on 16 vCPUs (AMD EPYC).", "HSE06 single point, 3 runs (cell with vacuum): from 16 s (6 atoms, 25 k-points) to 2.8 h (30 atoms, 10 k-points) on 16 vCPUs (AMD EPYC), summing to 3.1 h.", "Together these used 52 vCPU-hours.", "These runs were for 3 cuts of its faces together."]}}